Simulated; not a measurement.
{"formula": "Ce2VCdAs2O2", "space_group": "P-4m2", "property": "magnetic ground state among collinear orders", "method": {"name": "r²SCAN", "program": "dft", "known_error": "On compounds of Ce, Yb and the actinides in our tests, it told rightly whether a magnet has a net moment or is an antiferromagnet in 29 of 41, and gave moments to 30 of 43 that have no magnetic order. Its competing phases and elements may have used any of our builds. Put on one zero, their energies agreed within 0.13 meV per atom in nine of ten, but about one magnetic run in fifty ended in another state."}, "notes": ["The moments are spins alone, and a site's is that within a sphere whose radius is about 0.4 of its atom's shortest bond.", "A label such as O2 counts that element's sites, in the structure's order.", "The polarisation is averaged over about 0.1 eV.", "r²SCAN leaves the 4f electron of trivalent Ce at the Fermi level, which can make an insulator a metal. A partly filled 4f shell has several states in r²SCAN, and a calculation can end in one that is up to 0.1 eV per atom above the lowest.", "r²SCAN can give a metal moments that are too large, or that the real one lacks, and can choose the wrong order.", "The moment on Ce is the spin alone, without the orbital moment, which opposes the spin and is usually larger."], "caution": "Some of these results are doubtful; see the notes after them.", "structure": {"cell": {"a": 4.112, "c": 9.098}, "sites": [["Ce", "2g", 0, 0.5, 0.3712], ["V", "1a", 0, 0, 0], ["Cd", "1b", 0.5, 0.5, 0], ["As", "2g", 0, 0.5, 0.8147], ["O", "1c", 0.5, 0.5, 0.5], ["O", "1d", 0, 0, 0.5]], "relaxed_in": "r²SCAN", "starting_structure": "a calculated one from the Open Quantum Materials Database"}, "values": {"magnetic_order": "ferromagnetic", "kind_of_order_is_decided_in_this_method": false, "net_moment_μB_per_formula_unit": 5.0, "magnetisation_T": 0.38, "site_moments_μB": {"Ce": 0.86, "V": 2.5, "As": -0.05, "O2": -0.03}, "spin_polarisation_at_fermi_level_percent": 100, "whole_band_gap_of_the_insulating_spin_eV": 1.75, "list_of_orders": [{"order": "parallel spins", "energy_meV_per_magnetic_atom": 0}, {"order": "spins opposed in none of the V–V pairs at 4.11 Å, all of the Ce–Ce pairs at 3.73 Å, none of the Ce–V pairs at 3.95 Å and all at 6.09 Å", "energy_meV_per_magnetic_atom": 4.0}, {"order": "spins opposed in none of the V–V pairs at 4.11 Å, all of the Ce–Ce pairs at 3.73 Å, half of the Ce–V pairs at 3.95 Å and half at 6.09 Å", "energy_meV_per_magnetic_atom": 23}, {"order": "Ce opposed to V (spins opposed in none of the V–V pairs at 4.11 Å, none of the Ce–Ce pairs at 3.73 Å, all of the Ce–V pairs at 3.95 Å and all at 6.09 Å)", "energy_meV_per_magnetic_atom": 40}, {"order": "spins opposed in all of the V–V pairs at 4.11 Å, half of the Ce–Ce pairs at 3.73 Å, half of the Ce–V pairs at 3.95 Å and all at 6.09 Å", "energy_meV_per_magnetic_atom": 92}]}, "ground_state": {"method": "r²SCAN", "program": "dft", "energy_above_hull_meV_per_atom": 65}, "notes_on_the_results": {"notes": ["By their coarse meshes of k-points, the list's energies can be several meV off.", "The magnetic order is undecided, since the lowest states are too close to rank with confidence. One of them has opposed spins and no net moment, and the values are for another.", "This is the lowest state found from 13 collinear starts. The list's distances and energies, per Ce or V atom, are from rougher runs with fewer k-points, on the structure relaxed from parallel spins. With the two compared states relaxed and with the full k-points, the best other state lies 3.7 meV per Ce or V atom higher. The list leaves out further states, from +34 up.", "In its magnetic order, a distortion strains the crystal by up to 0.2% and shifts atoms by up to 0.03 Å, which is averaged out in the structure that is given. Before that averaging, Ce has 4 O (2 at 2.35, 1 at 2.38 and 1 at 2.39 Å).", "It is a half-metal, with its gap in the minority spin.", "The search for the ground state has two passes, and its times and messages cover both. That descent is used where it ends clearly lower. The competing phases had no such descent, so a magnetic one may have a lower state too, which would raise the crystal against it. Other runs, those with parallel spins too, may have ended in higher fillings of the orbitals with no warning, so the differences between the magnetic orders can be off either way.", "The filling of the orbitals can lower the symmetry, and so split sites and k-points that would be equivalent. The space group, polarity and names of k-points here are those of the structure with any slight distortion averaged out. To within 0.01 Å, the relaxed atoms themselves have the space group C2."]}}